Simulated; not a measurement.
{"what": "The passage of one Hf atom through monolayer 1H-WSe₂ with two Se vacancies, one in each face and as close as they can be.", "series": ["Metals through monolayer 1H-WSe₂ with two Se vacancies, one in each face and as close as they can be (the metal changes)", "Hf through openings in monolayer 1H-WSe₂ (the opening changes)", "Hf through sheets with two chalcogen vacancies, one in each face and as close as they can be (the sheet changes)"], "method": "Plane-wave PAW DFT in our DFT code, with a smooth cutoff about 450 eV, Gaussian smearing of 0.01 eV, a dipole correction and a search for lower electronic states at each minimum and top. Structures, and every value that names no other method, are from r²SCAN+rVV10 on Γ alone, at its own lattice constant. The values of HSE06+rVV10, rev-vdW-DF2, RPBE are single points at those structures, and not their own minima or saddles. HSE06's rVV10 has our DFT code's own fitted damping. RPBE has no dispersion. Each value under energies includes the change that r²SCAN+rVV10 gave on a Γ-centred 3×3 k-mesh. The periodic cell is neutral, with one guest, and the sheet free-standing, with no substrate, metal film or field. Energies are static, with no zero-point or thermal terms, and with collinear spin and no spin–orbit coupling.", "search": "The learned potential PET-MAD-S 1.6 proposed the structures: it dropped the atom on up to ten spots of each face (or of one, where they're alike) and put it at 16 random places in the sheet, all within 2.5 Å of the defect's middle, and relaxed 12 ways through, of which 3 had their minima relaxed in DFT. The minima and tops given here were then relaxed in r²SCAN+rVV10, with every atom free and the cell fixed, the tops by a climbing elastic band. The atom was also dropped into the widest channel in r²SCAN+rVV10 itself. The path is the lowest over all those hops, which may be joined through copies by symmetry. Hops that looked far lower than the highest weren't climbed. No path was tried on which the atom stays behind in place of one of the sheet's, so a lower route may exist.", "lab_check": "The barriers are unchecked, as we found no measured one for a metal's passage through a known opening. Against related measurements, mostly on supported sheets or bulk crystals, r²SCAN+rVV10 missed two of our marks. Taking a top under the free atom's energy plus 0.3 eV as passable, it gave 4 of 5 reported outcomes (3 of them inferred with DFT's help), but not the only one that was blocked, Au at bilayer silica. For K on graphene it gave a binding 46% (0.46 eV) stronger, and a height just over 7% lower, than those on graphite, against marks of 25% and 7%. It met our marks on 6 bond lengths in graphene's holes (1.2% off on average; 4 are EXAFS fits of N-doped carbon powders) and on adatoms' sites and magnetism (5 of 6 right, but not Co's site).", "known_errors": "The search can miss a lower path or minimum. A second one, with other random starts and twice the effort, moved 5 of 58 random cases' barriers by over 0.1 eV: one down by 0.4 eV (53%), and four up by 8 to 14%. Another learned potential led DFT to a barrier over 0.1 eV lower in 2 of 27 (by 4 to 5%), and to such a deeper minimum in 1 of 28 (by 7% of its binding). Cells about twice as large moved 10 barriers by 0.05 eV on average (1.5% of their mean, but 45% of the smallest), and their binding energies by up to 7%, though the cases that depend most on the k-mesh weren't among them. In 4 cases VASP, on the same structures, differed by up to 0.02 eV in the barrier (at most 8%) and up to 0.13 eV in the binding energy (29% of that one).", "definitions": "A minimum counts if the guest has pulled none of the sheet's atoms from its place and lies within 3.3 Å of the defect's axis, or else only where no other was found. A landing is the lowest such one that an atom dropped from that side relaxed into, which can lie within the sheet, or at which the proposed paths stopped at over 2.2 Å from the middle on that side, if the way from there has the same top. A barrier is the path's top over that landing, so it leaves out the energy to get away again afterwards. The binding energy is the free atom's and the empty sheet's, less that of the deepest minimum that counts, which needn't lie on the path. A height is over the sheet's middle plane, as that lies about the atom. The solid metal is hcp Hf.", "empty_sheet": {"cell": "W27Se52", "unstrained_lattice_constant_A": 3.299, "faces_are_alike": true, "widest_straight_channel_radius_to_the_nuclei_A": 1.79, "cell_moment_muB": {"r²SCAN+rVV10": 0.0, "HSE06+rVV10": 0.0, "rev-vdW-DF2": 0.0, "RPBE": 0.0}, "highest_filled_and_lowest_empty_level_from_the_upper_vacuum_eV": {"r²SCAN+rVV10": [-5.39, -4.09], "HSE06+rVV10": [-5.62, -3.93]}, "about": "This is the lowest form that was found from starts near the plain cut. One whose atoms have hopped to other sites could be lower.", "largest_move_as_the_opening_relaxed_A": 0.29}, "free_atom_moment_muB": {"r²SCAN+rVV10": 2.0, "HSE06+rVV10": 2.0, "rev-vdW-DF2": 2.0, "RPBE": 2.0}, "outcome": "In r²SCAN+rVV10 the opening holds the atom 4.0 eV more tightly than the perfect sheet does, so getting away costs more than passing.", "energies": {"barrier_from_above_eV": {"r²SCAN+rVV10": 3.08, "HSE06+rVV10": 3.15, "rev-vdW-DF2": 3.06, "RPBE": 3.28}, "binding_energy_eV": {"r²SCAN+rVV10": 5.8, "HSE06+rVV10": 6.03, "rev-vdW-DF2": 5.54, "RPBE": 4.68}, "top_over_the_free_atom_eV": {"r²SCAN+rVV10": -2.71, "HSE06+rVV10": -2.89, "rev-vdW-DF2": -2.49, "RPBE": -1.4}, "deepest_minimum_over_the_solid_metal_eV": {"r²SCAN+rVV10": 0.89}, "top_over_the_solid_metal_eV": {"r²SCAN+rVV10": 3.97}, "deepest_minimum_over_an_adatom_on_the_perfect_sheet_eV": {"r²SCAN+rVV10": -4.02, "HSE06+rVV10": -4.39, "rev-vdW-DF2": -3.9, "RPBE": -3.69}, "top_over_an_adatom_on_the_perfect_sheet_eV": {"r²SCAN+rVV10": -0.94, "HSE06+rVV10": -1.24, "rev-vdW-DF2": -0.84, "RPBE": -0.41}}, "agreement": {"barrier_from_above": "The 4 functionals span 0.22 eV (7% of r²SCAN+rVV10's value), and agree on the sign.", "binding_energy": "The 4 functionals span 1.35 eV (23% of r²SCAN+rVV10's value), and agree on the sign.", "top_over_the_free_atom": "The 4 functionals span 1.49 eV (55% of r²SCAN+rVV10's value), and agree on the sign."}, "rates": {"about": "log₁₀ of the passages a second of an atom at the upper landing, by Arrhenius's law with an assumed, and not calculated, attempt frequency of 10¹³ per second. It leaves out getting away on the far side, and the atom's leaving by easier ways.", "at_100_C": {"r²SCAN+rVV10": -28.6, "HSE06+rVV10": -29.5, "rev-vdW-DF2": -28.3, "RPBE": -31.3, "spread_in_decades": 3.0}, "at_400_C": {"r²SCAN+rVV10": -10.1, "HSE06+rVV10": -10.6, "rev-vdW-DF2": -9.9, "RPBE": -11.6, "spread_in_decades": 1.6}}, "landing_from_above": {"height_A": 1.98, "nearest_neighbours_A": {"W": [2.65, 2.65, 2.65]}, "guest_hirshfeld_moment_muB": 0.0, "guest_bader_charge_e": 1.21, "largest_move_of_a_sheet_atom_A": 0.14, "cell_moment_muB": {"r²SCAN+rVV10": 0.0, "HSE06+rVV10": 0.0, "rev-vdW-DF2": 0.0, "RPBE": 0.0}, "highest_filled_and_lowest_empty_level_from_the_upper_vacuum_eV": {"r²SCAN+rVV10": [-4.82, -3.66], "HSE06+rVV10": [-5.08, -3.47]}}, "top_of_the_path": {"height_A": 0.22, "nearest_neighbours_A": {"W": [2.47, 2.9, 3.04, 3.14, 3.32], "Se": [2.48, 2.53, 2.62, 2.76]}, "guest_hirshfeld_moment_muB": 0.0, "guest_bader_charge_e": 1.59, "sheet_bonds_opened": ["Se–W from 2.54 to 3.20 Å", "Se–W from 2.54 to 4.66 Å", "Se–W from 2.54 to 4.16 Å", "W–W from 2.81 to 3.34 Å"], "sheet_bonds_made": ["Se–W from 3.92 to 2.70 Å", "Se–W from 3.92 to 2.60 Å"], "largest_move_of_a_sheet_atom_A": 1.59, "cell_moment_muB": {"r²SCAN+rVV10": 0.0, "HSE06+rVV10": 0.0, "rev-vdW-DF2": 0.0, "RPBE": 0.0}, "highest_filled_and_lowest_empty_level_from_the_upper_vacuum_eV": {"r²SCAN+rVV10": [-5.09, -4.77], "HSE06+rVV10": [-5.31, -4.7]}, "energy_of_bending_the_sheet_alone_eV": 7.63}, "path": {"about": "From above to below, in r²SCAN+rVV10, without the finer mesh. Energies count from the landing from above, and the images' include the smearing's entropy.", "steps": [{"minimum_eV": 0.0, "height_A": 1.98, "nearest_neighbours_A": {"W": [2.65, 2.65, 2.65]}}, {"hop": "climbed", "top_eV": 1.57, "images_height_A": [1.98, 2.03, 2.08, 2.25, 2.06, 1.78, 1.26, 0.43, 0.21], "images_eV": [0.0, 0.71, 1.15, 1.18, 1.57, 1.37, 1.47, 0.56, 0.28], "images_cell_moment_muB": [0, 0, 0, 0, 0, 0, 0, 0, 0], "its_dips_relaxed": [{"minimum_eV": 1.31, "height_A": 1.93, "nearest_neighbours_A": {"W": [2.51, 2.96, 3.06, 3.48], "Se": [2.57, 2.63, 2.95]}}]}, {"minimum_eV": 0.28, "height_A": 0.21, "nearest_neighbours_A": {"W": [2.55, 3.31, 3.31, 3.32, 3.32, 3.33, 3.33], "Se": [2.59, 2.59, 2.66, 2.66]}}, {"hop": "climbed", "top_eV": 3.05, "images_height_A": [0.21, 0.27, 0.43, 0.34, 0.22, 0.0], "images_eV": [0.28, 0.47, 1.56, 3.01, 3.05, 2.62], "images_cell_moment_muB": [0, 0, 0, 0, 0, 0]}, {"minimum_eV": 2.62, "height_A": 0.0, "nearest_neighbours_A": {"Se": [2.47, 2.47, 2.73, 2.73], "W": [2.57, 2.81, 2.87, 3.14, 3.23]}}, {"hop": "a copy of another by symmetry", "top_eV": 3.05, "images_height_A": [-0.0, -0.22, -0.34, -0.43, -0.27, -0.21], "images_eV": [2.62, 3.05, 3.01, 1.56, 0.47, 0.28], "images_cell_moment_muB": [0, 0, 0, 0, 0, 0]}, {"minimum_eV": 0.28, "height_A": -0.21, "nearest_neighbours_A": {"W": [2.55, 3.31, 3.31, 3.32, 3.32, 3.33, 3.33], "Se": [2.59, 2.59, 2.66, 2.66]}}, {"hop": "a copy of another by symmetry", "top_eV": 1.57, "images_height_A": [-0.21, -0.43, -1.26, -1.78, -2.06, -2.25, -2.08, -2.03, -1.98], "images_eV": [0.28, 0.56, 1.47, 1.37, 1.57, 1.18, 1.15, 0.71, 0.0], "images_cell_moment_muB": [0, 0, 0, 0, 0, 0, 0, 0, 0], "its_dips_relaxed": [{"minimum_eV": 1.31, "height_A": -1.93, "nearest_neighbours_A": {"W": [2.51, 2.96, 3.06, 3.48], "Se": [2.57, 2.63, 2.95]}}]}, {"minimum_eV": 0.0, "height_A": -1.98, "nearest_neighbours_A": {"W": [2.65, 2.65, 2.65]}}], "crosses_this_far_from_the_axis_A": 2.5, "higher_paths_tops_eV": [3.68]}, "structures": {"about": "Cartesian positions in Å, from r²SCAN+rVV10, of the guest and of 24 of the sheet's atoms about its way.", "cell": [[14.846, 8.572, 0.0], [-14.846, 8.572, 0.0], [0.0, 0.0, 17.0]], "empty": ["W 3.25 -1.87 0.00", "W 1.40 0.81 0.00", "Se 3.16 0.02 1.65", "Se 3.16 0.02 -1.65", "W 4.89 0.95 0.00", "W -1.40 0.81 0.00", "Se -1.59 2.73 1.65", "Se -1.59 2.73 -1.65", "W 0.00 3.75 0.00", "Se 1.59 2.73 1.65", "Se 1.59 2.73 -1.65", "Se 0.00 5.68 1.66", "Se 0.00 5.68 -1.66", "W 3.27 3.76 0.00", "Se 4.93 2.85 1.66", "Se 4.93 2.85 -1.66", "W -3.25 -1.87 0.00", "Se -1.56 -2.74 1.65", "Se -1.56 -2.74 -1.65", "W 0.00 -1.62 0.00", "Se 1.56 -2.74 1.65", "Se 1.56 -2.74 -1.65", "Se -3.16 0.02 1.65", "Se -3.16 0.02 -1.65"], "landing_from_above": ["Hf 0.00 0.00 1.96", "W 3.27 -1.89 -0.01", "W 1.52 0.88 -0.03", "Se 3.19 0.00 1.67", "Se 3.23 -0.02 -1.69", "W 4.90 0.95 0.00", "W -1.52 0.88 -0.03", "Se -1.59 2.76 1.67", "Se -1.60 2.81 -1.69", "W 0.00 3.77 -0.01", "Se 1.59 2.76 1.67", "Se 1.60 2.81 -1.69", "Se 0.00 5.69 1.66", "Se 0.00 5.70 -1.66", "W 3.27 3.77 0.00", "Se 4.93 2.85 1.66", "Se 4.93 2.85 -1.66", "W -3.27 -1.89 -0.01", "Se -1.59 -2.76 1.67", "Se -1.63 -2.79 -1.69", "W 0.00 -1.75 -0.03", "Se 1.59 -2.76 1.67", "Se 1.63 -2.79 -1.69", "Se -3.19 0.00 1.67", "Se -3.23 -0.02 -1.69"], "top_of_the_path": ["Hf 1.89 1.54 0.27", "W 3.44 -1.95 -0.03", "W 0.97 -0.69 -0.26", "Se 3.36 -0.03 1.75", "Se 3.19 0.06 -1.65", "W 4.97 1.00 0.02", "W -1.35 0.82 0.03", "Se -1.53 2.74 1.68", "Se -1.46 2.76 -1.58", "W 0.04 3.95 0.11", "Se 1.71 3.31 2.01", "Se 1.71 3.15 -1.67", "Se 0.00 5.87 1.74", "Se 0.02 5.79 -1.61", "W 3.37 4.02 0.08", "Se 4.99 2.91 1.69", "Se 4.93 2.92 -1.63", "W -3.31 -1.99 -0.06", "Se -1.87 -3.01 1.78", "Se -1.92 -3.06 -1.97", "W -0.51 -2.41 -0.13", "Se 1.50 -2.61 1.56", "Se 1.59 -2.76 -1.71", "Se -3.12 -0.06 1.61", "Se -3.08 0.01 -1.63"]}, "run_times": ["relaxation with r²SCAN+rVV10 in our DFT code (3 atoms): 8 s on 8 vCPUs (AMD EPYC).", "starting structures, relaxed by the learned potential PET-MAD-S 1.6 (79 atoms): 44 s on 4 vCPUs (AMD EPYC).", "r²SCAN+rVV10 relaxations in our DFT code, with searches for lower electronic states, 27 runs (79 to 80 atoms): 139 to 1,034 s each on 16 vCPUs (AMD EPYC).", "a search for resting places and paths, by the learned potential PET-MAD-S 1.6 (80 atoms): 1,577 s on 8 vCPUs (Intel Xeon).", "r²SCAN+rVV10 climbing elastic band in our DFT code, with a search for lower electronic states at its top, 6 runs (80 atoms): 820 to 1,735 s each on 16 vCPUs (AMD EPYC).", "single points in our DFT code, with searches for lower electronic states, by r²SCAN+rVV10, rev-vdW-DF2, RPBE, 4 runs (1 to 80 atoms): 75 to 1,747 s each on 16 vCPUs (AMD EPYC).", "HSE06+rVV10 single point in our DFT code, started from r²SCAN+rVV10's, with searches for lower electronic states, 4 runs (1 to 80 atoms): 18 to 101 s each on one H200.", "single points in our DFT code, with searches for lower electronic states, by r²SCAN+rVV10 (79 atoms): 647 s on 16 vCPUs (AMD EPYC).", "r²SCAN+rVV10 relaxation of the solid metal in our DFT code (2 atoms): 29 s on 8 vCPUs (AMD EPYC)."]}